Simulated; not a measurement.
{"formula": "Sc3PdSe", "space_group": "Cmcm", "property": "orbital make-up of the electronic states", "method": {"name": "r²SCAN, with Löwdin's projections of the states", "program": "our DFT code", "known_error": "In our tests on 61 crystals, our DFT code and VASP agreed within 0.05 eV on a centre and 1 point on a share nine times in ten, but another choice of orbitals often changes a share by 10 to 60% of itself, and typically moves a centre by 0.1 eV, or by 0.3 for an early metal's d and 0.7 for a metal's p."}, "notes": ["Our DFT code projects the states on free atoms' orbitals, made orthogonal by Löwdin's method, and our own script averages over energy, so counts and shares are approximate.", "A shell's centre is the mean energy of the middle 80% of its filled states, over all its element's atoms, and its marks are the means around their 10% and 90% points. Its count includes its share of the bonds, so a formally empty shell has one too.", "Energies are from the Fermi level, and states are counted down to −12 eV, or −17 for Sc 3d and Se 4p. A shell may have gaps between its marks, so its centre is a mean and needn't be a level. Weight in a distant band can pull a mark far out, and the centre too.", "Densities of states are of both spins, and are converged to about 5%, except beside narrow peaks and in dips. Those at the Fermi level are averaged over about 0.1 eV, so beside a steep edge they take in its tail.", "The rest of the states lies in shells that aren't named, such as most elements' outer s, or in no orbital, as between the atoms. Most metals' empty p shells aren't projected on, so their neighbours' counts and shares take in part of that weight.", "The d shell of Sc is wide enough to take in part of the neighbours' states, so its weight in the filled states and at the Fermi level can be too high.", "These states are calculated without spin–orbit coupling, which would split Se 4p."], "values": {"filled_shells": {"Sc 3d": {"electrons_per_atom": 1.8, "centre_eV": -1.82, "lower_mark_eV": -5.2, "upper_mark_eV": -0.2}, "Pd 4d": {"electrons_per_atom": 9.2, "centre_eV": -3.59, "lower_mark_eV": -4.1, "upper_mark_eV": -3.2}, "Se 4p": {"electrons_per_atom": 4.7, "centre_eV": -4.83, "lower_mark_eV": -5.9, "upper_mark_eV": -3.0}}, "states_at_the_fermi_level_per_eV_per_atom": 0.59, "mean_states_per_eV_per_atom_in_ranges_from_the_fermi_level": {"−1.5 to 0 eV": 0.64, "−0.3 to 0 eV": 0.61, "0 to 0.3 eV": 0.81, "0 to 1.5 eV": 0.89}, "shares_at_the_fermi_level_percent": {"Sc 3d": 82, "Pd 4d": 3, "Se 4p": 1, "the rest": 14}, "states_at_the_fermi_level_per_eV_per_atom_of_its_element": {"Sc 3d": 0.81, "Pd 4d": 0.086, "Se 4p": 0.029}}, "structure": {"cell": {"a": 3.597, "b": 11.993, "c": 9.863}, "sites": [["Sc", "4c", 0, 0.078, 0.25], ["Sc", "8f", 0, 0.347, 0.0804], ["Pd", "4c", 0, 0.745, 0.25], ["Se", "4a", 0, 0, 0]], "relaxed_in": "r²SCAN", "starting_structure": "a calculated one from the Open Quantum Materials Database"}, "ground_state": {"method": "r²SCAN", "program": "our DFT code", "energy_above_hull_meV_per_atom": 84, "magnetic_order": "none"}, "notes_on_the_results": {"notes": ["Within 1.5 eV of the Fermi level the density of states, per eV and atom and averaged over about 0.1 eV, is highest (1.36) at +1.10 eV. Within 1.5 eV of the Fermi level it is lowest (0.15) at the lower end of that range."]}, "run_times": {"this_property": ["Our DFT code, r²SCAN single point with density of states (10 atoms, 400 k-points, 2,527-point k-mesh for the density of states): 31 s on 16 vCPUs (AMD EPYC)."]}}